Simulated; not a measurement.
{"molecule": "SnH2(OMe)2", "what": "The cross section and rate for the ionisation of dihydridodimethoxotin by electrons, with its polarisability, in the gas", "formula": "C2H8O2Sn", "ligands": {"OMe": "methoxo"}, "about": "Each species is calculated as one molecule in vacuum, in its lowest form found. Molecules are chosen to fill series, and some have never been made.", "series": ["The ions of MH2(OMe)2, in the gas", "The ions of SnH2X2, in the gas", "The ions of SnHₙ(OMe)2, in the gas", "The ions of SnH₄₋ₙ(OMe)ₙ, in the gas", "The ions of SnH2(OMe)ₙ, in the gas"], "method": {"structure": "The lowest form found of the neutral, a singlet, from starts that the learned potential OrbMol-v2 proposed. It was relaxed in ωB97X-D3(BJ), in PySCF.", "cross_section": "The binary-encounter-Bethe (BEB) model of Kim and Rudd (Phys. Rev. A 50, 3954), a formula with no fitted constant, on the binding and kinetic energies of Hartree–Fock orbitals from PySCF 2.15.1. Those are in def2-TZVP. The level with the largest share (97%) of the orbital that ωB97X-D3(BJ)'s ion lacks is moved to ωB97M-V's vertical ionisation energy, as is any that lies above that, and the others keep Hartree–Fock's energies, which are often too deep. The rates depend strongly on those levels, so they're rougher than the peak. It's the total over all the ions that a collision gives, but leaves out excitation followed by autoionisation. Orbitals of like energies are listed together. Atoms beyond Ne have that basis uncontracted, and SBKJC core potentials, after Huo and Kim (Chem. Phys. Lett. 319, 576). Ionisation from those cores is left out.", "on_G₀W₀'s_levels": "The same sum, on ωB97X-D3(BJ)'s orbitals in that basis, with their binding energies from PySCF's G₀W₀ (density-fitted, by analytic continuation), and with no level moved. Each estimates a band of the photoelectron spectrum, without spin–orbit coupling, though beyond about 20 eV a real band often breaks up into satellites. Levels that DFT puts deeper than 40 eV only keep DFT's energies, and are marked so. A level's make-up is Löwdin's, in the free atoms' orbitals.", "dipole_and_polarisability": "ωB97M-V without its VV10 term, in PySCF, with all electrons in x2c-TZVPPall and diffuse functions. The polarisability is the electronic part alone, from the dipole in small static fields."}, "checks_against_measurements": ["On 13 measured peak cross sections of main-group molecules (etchants, CO2 and halides of Si, Ga, Ge and Sn), BEB on Hartree–Fock's levels is off by a mean of 1.54 Å² (20.6%), and it misses the limits that were set beforehand (20% in values, 50% in their differences, and 85% of those with the right sign). Its mean signed error is -9.8%, and its largest is 3.71 Å². Its differences between related molecules are 38% off, and 10 of the 11 that are clearly not zero have the right sign. On those 13, BEB on G₀W₀'s levels is off by 22.7%, and misses the limits too. On 7 more (alcohols, oxides of nitrogen and C2H2), which are too few to judge, the two are off by 12.5% and 20.6%, or 16.1% and 19.5% with a rough value for SiMe4.", "The rates, and the cross sections away from the peak, aren't checked.", "On 240 measured photoelectron bands up to 20 eV, of 50 small closed-shell molecules with no metal (matched in order), G₀W₀ is off by a mean of 0.24 eV (1.6%) and at most 1.0 eV, which passes the limit of 3% that was set beforehand. On 58 measured first bands of closed shells, many with heavy atoms, G₀W₀ is off by a mean of 0.15 eV (1.3%) and at most 0.5 eV, which passes the limit of 3% that was set beforehand. Radicals' aren't checked.", "On 16 measured polarisabilities (of hydrides, halides, three metallocenes and OsO4), ωB97M-V is off by a mean of 0.31 Å³ (3.6%), which passes the limit of 6% that was set beforehand, as do its trends. It had no case like this one, so this counts as unchecked."], "vertical_ionisation_energy_eV": {"ωB97M-V": 9.96, "PBE0-D3(BJ)": 9.56, "r²SCAN-D4": 9.27, "B2GP-PLYP-D3(BJ)": 10.07, "CCSD(T)": 10.1}, "Hartree–Fock_orbitals_[binding_eV,kinetic_eV,electrons]": [[11.7, 52.6, 4, "moved to the ionisation energy"], [11.9, 46.0, 2], [12.5, 42.9, 2], [13.0, 19.5, 2], [14.8, 36.5, 2], [16.1, 44.8, 2], [16.2, 35.2, 4], [16.9, 33.3, 4], [19.0, 27.8, 2], [24.5, 41.0, 4], [35.6, 68.8, 4], [306.7, 436.1, 4], [558.7, 794.5, 4]], "BEB_cross_section_Å²": {"10 eV": 0.00646, "12 eV": 0.406, "15 eV": 1.54, "20 eV": 4.2, "30 eV": 8.46, "50 eV": 12.1, "70 eV": 13.0, "100 eV": 12.8, "200 eV": 10.3, "500 eV": 6.15, "1000 eV": 3.74}, "its_peak": {"eV": 78, "Å²": 13.1}, "BEB_rate_coefficient_for_Maxwellian_electrons_m³_per_s": {"kT = 2 eV": {"value": 2.5e-16, "with_the_methods'_highest_and_lowest_ionisation_energies": [2.4e-16, 3.5e-16]}, "kT = 3 eV": {"value": 2.2e-15, "with_the_methods'_highest_and_lowest_ionisation_energies": [2.1e-15, 2.7e-15]}, "kT = 5 eV": {"value": 1.5e-14, "with_the_methods'_highest_and_lowest_ionisation_energies": [1.5e-14, 1.7e-14]}, "kT = 10 eV": {"value": 8.4e-14, "with_the_methods'_highest_and_lowest_ionisation_energies": [8.3e-14, 8.9e-14]}}, "on_G₀W₀'s_levels": {"G₀W₀_levels_[binding_eV,kinetic_eV,electrons,make-up]": [[10.3, 56.1, 4, "76% O 2p"], [10.8, 51.7, 2, "65% O 2p, 21% H 1s"], [11.4, 45.7, 2, "54% O 2p, 23% H 1s"], [12.5, 17.9, 2, "58% H 1s, 28% Sn 5p"], [13.9, 41.8, 2, "40% O 2p, 24% H 1s"], [15.0, 43.1, 2, "45% O 2p, 27% C 2p"], [15.1, 32.6, 4, "48% C 2p, 26% H 1s"], [15.6, 29.8, 2, "45% C 2p, 25% H 1s"], [15.6, 35.3, 2, "41% C 2p, 32% O 2p"], [17.7, 26.2, 2, "31% Sn 5s, 25% H 1s"], [22.0, 42.4, 4, "37% C 2s, 32% H 1s"], [30.1, 68.7, 4, "65% O 2s"], [280.6, 435.6, 4, "99% C 1s", "DFT's"], [522.4, 793.9, 4, "100% O 1s", "DFT's"]], "BEB_cross_section_Å²": {"12 eV": 0.423, "15 eV": 1.72, "20 eV": 4.9, "30 eV": 9.5, "50 eV": 13.3, "70 eV": 14.2, "100 eV": 13.9, "200 eV": 11.2, "500 eV": 6.6, "1000 eV": 4.01}, "its_peak": {"eV": 76, "Å²": 14.3}, "BEB_rate_coefficient_for_Maxwellian_electrons_m³_per_s": {"kT = 2 eV": 2.7e-16, "kT = 3 eV": 2.5e-15, "kT = 5 eV": 1.7e-14, "kT = 10 eV": 9.5e-14}, "agreement": "Its first level, at 10.33 eV, is 4% above ωB97M-V's vertical ionisation energy. Its peak is 9% above that on Hartree–Fock's levels, and its rate at kT = 3 eV is 12% above theirs."}, "in_ωB97M-V": {"dipole_moment_D": 0.68, "mean_polarisability_Å³": 10.8}, "atoms_in_ωB97X-D3(BJ)_Å": "Sn 0.000 0.000 0.000; H -0.598 0.904 -1.306; H 0.433 0.793 1.436; C 2.185 -1.910 0.122; O 1.525 -0.989 -0.726; H 3.024 -2.361 -0.434; H 1.515 -2.725 0.454; H 2.601 -1.423 1.026; C -1.779 -2.255 -0.438; O -1.296 -1.360 0.547; H -2.297 -1.730 -1.264; H -0.969 -2.866 -0.879; H -2.504 -2.939 0.034", "run_times": ["ωB97X-D3(BJ) relaxations of a neutral species, with its vibrations, and its single points in four functionals and with spin–orbit coupling, and its ions at that structure, its Hartree–Fock orbitals and its dipole in small fields, in PySCF (13 atoms): 381 s on 8 vCPUs (AMD EPYC).", "ωB97X-D3(BJ) single points of a neutral and its cation, with the neutral's Hartree–Fock orbitals and G0W0 levels, in PySCF (13 atoms): 49 s on 4 vCPUs (AMD EPYC)."]}